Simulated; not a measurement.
{"formula": "BaAg2SnSeS3", "space_group": "P1", "property": "Raman spectrum", "method": {"name": "harmonic modes at Γ, from force constants by displacements in r²SCAN+rVV10, and Born charges and Raman tensors by perturbation theory in r²SCAN, with Placzek's formula for a powder's areas at 532 nm and 300 K, off resonance", "program": "The DFT code, with our own scripts for the modes, their symmetries and their areas", "known_error": "In our tests on 40 insulators, half of 110 measured Raman lines were met within 1.4%, and nine in ten within 7%; the line of largest area was the one that is measured strongest in 8 of 10 crystals (whose spectra we took from memory), and no efficiency was set against a measured one."}, "notes": ["Strongest means of largest area. Widths aren't calculated, and a narrow line may stand taller.", "Only a few kinds of bond are examined in naming a mode's motion, so it may also stretch others.", "Stability away from Γ wasn't calculated.", "The values leave out spin–orbit coupling.", "The remaining notes are on the crystal's structure and ground state.", "r²SCAN+rVV10 puts Cu's and Ag's filled d levels too high, so such a compound's gap is typically 0.6 to 1.1 eV too narrow, and can close."], "caution": "Some of these results are doubtful; see the notes after them.", "values": {"lines_allowed_by_symmetry": 21, "strongest_line_cm-1": 335, "strongest_line_percent_of_area": 30, "strongest_line_efficiency_1e-9_per_cm_per_sr": 3100, "total_efficiency_1e-9_per_cm_per_sr": 10000, "lines": [{"frequency_cm-1": 42, "symmetry": "A", "area_percent_of_strongest": null, "kinetic_energy_and_motion": "Ag 63%, Ba 23%"}, {"frequency_cm-1": 50, "symmetry": "A", "area_percent_of_strongest": null, "kinetic_energy_and_motion": "Ag 53%, Ba 21%"}, {"frequency_cm-1": 51, "symmetry": "A", "area_percent_of_strongest": 7, "kinetic_energy_and_motion": "Ag 50%, Ba 34%"}, {"frequency_cm-1": 58, "symmetry": "A", "area_percent_of_strongest": 18, "kinetic_energy_and_motion": "Ag 56%, Ba 22%"}, {"frequency_cm-1": 61, "symmetry": "A", "area_percent_of_strongest": 23, "kinetic_energy_and_motion": "Ag 96%"}, {"frequency_cm-1": 71, "symmetry": "A", "area_percent_of_strongest": 5, "kinetic_energy_and_motion": "Ag 39%, Ba 28%"}, {"frequency_cm-1": 82, "symmetry": "A", "area_percent_of_strongest": 9, "kinetic_energy_and_motion": "Ag 45%, Sn 26%"}, {"frequency_cm-1": 97, "symmetry": "A", "area_percent_of_strongest": 1, "kinetic_energy_and_motion": "Ba 41%, Sn 37%"}, {"frequency_cm-1": 113, "symmetry": "A", "area_percent_of_strongest": 10, "kinetic_energy_and_motion": "Sn 44%, Ag 21%"}, {"frequency_cm-1": 122, "symmetry": "A", "area_percent_of_strongest": 5, "kinetic_energy_and_motion": "Se 60%, Ba 23%"}, {"frequency_cm-1": 146, "symmetry": "A", "area_percent_of_strongest": 2, "kinetic_energy_and_motion": "S 85%"}, {"frequency_cm-1": 151, "symmetry": "A", "area_percent_of_strongest": 2, "kinetic_energy_and_motion": "S 85%"}, {"frequency_cm-1": 170, "symmetry": "A", "area_percent_of_strongest": 24, "kinetic_energy_and_motion": "Se 50%, S 26%, Ag 20%"}, {"frequency_cm-1": 174, "symmetry": "A", "area_percent_of_strongest": 5, "kinetic_energy_and_motion": "S 78%"}, {"frequency_cm-1": 211, "symmetry": "A", "area_percent_of_strongest": 29, "kinetic_energy_and_motion": "S 94%; stretches Ag–S"}, {"frequency_cm-1": 228, "symmetry": "A", "area_percent_of_strongest": 43, "kinetic_energy_and_motion": "Se 51%, Sn 29%"}, {"frequency_cm-1": 248, "symmetry": "A", "area_percent_of_strongest": 22, "kinetic_energy_and_motion": "S 63%, Ag 20%; stretches Ag–S"}, {"frequency_cm-1": 257, "symmetry": "A", "area_percent_of_strongest": 14, "kinetic_energy_and_motion": "S 78%, Ag 18%; stretches Ag–S"}, {"frequency_cm-1": 335, "symmetry": "A", "area_percent_of_strongest": 100, "kinetic_energy_and_motion": "S 93%; stretches Sn–S"}, {"frequency_cm-1": 346, "symmetry": "A", "area_percent_of_strongest": 6, "kinetic_energy_and_motion": "S 81%, Sn 19%; stretches Sn–S"}, {"frequency_cm-1": 349, "symmetry": "A", "area_percent_of_strongest": 7, "kinetic_energy_and_motion": "S 80%, Sn 19%; stretches Sn–S"}], "optical_modes_by_where_symmetry_allows_them": {"Raman and infrared": "21A"}, "mean_electronic_permittivity": 6.39}, "structure": {"cell": {"a": 6.4, "b": 6.44, "c": 6.487, "alpha": 115.2, "beta": 111.86, "gamma": 101.19}, "sites": [["Ag", "1a", 0, 0, 0], ["Ag", "1a", 0.3861, 0.356, 1.0005], ["Ba", "1a", 0.7019, 0.1931, 0.512], ["Sn", "1a", 0.1956, 0.6853, 0.4907], ["Se", "1a", 0.2312, 0.7214, 0.9069], ["S", "1a", 0.1741, 0.0612, 0.5101], ["S", "1a", 0.5612, 0.6531, 0.4849], ["S", "1a", 0.8306, 0.3162, 0.105]], "relaxed_in": "r²SCAN+rVV10", "starting_structure": "a calculated one from the Open Quantum Materials Database"}, "ground_state": {"method": "r²SCAN+rVV10", "program": "dft", "energy_above_hull_meV_per_atom": 4, "magnetic_order": "none"}, "notes_on_the_results": {"notes": ["Its lines under 50 cm⁻¹ aren't counted among the strongest, in the shares or in the efficiencies. They lie close to the laser's own line, and their areas go nearly as the inverse square of an unsure frequency. As calculated, and in percent of the strongest line above 50 cm⁻¹, those areas are 22 at 42 and 11 at 50 cm⁻¹.", "In the vibration at 335 cm⁻¹, with the largest move of an atom taken as 0.1 Å, the first-order changes of length include +0.09 to +0.11 Å for Sn–S (2.40 to 2.41 Å long), −0.04 to −0.01 Å for Ag–S (2.45 to 2.88 Å long, and changing most at 2.87), −0.03 Å for Sn–Se (2.53 Å long) and −0.06 to +0.01 Å for Ba–S (3.30 to 3.38 Å long, and changing most at 3.30).", "For the three strongest lines above 50 cm⁻¹, the sites with at least 15% of the kinetic energy are: S1 (37%), S3 (29%) and S2 (27%) in the A line at 335 cm⁻¹; Se (51%) and Sn (29%) in the A line at 228 cm⁻¹; S2 (50%) and S1 (44%) in the A line at 211 cm⁻¹. An element's sites are numbered in the structure's order.", "With a least direct gap of only 1.07 eV in r²SCAN+rVV10, the Raman strengths are rough, and in our test a gap of 1.2 eV gave ZnO the wrong strongest line. They grow fast as a gap narrows, so any error in the gap shows in them, and a laser of 2.33 eV that is near the real gap, or above it, gives other strengths, by resonance.", "Polar modes are given at their transverse frequencies, with only the Raman area that is scattered within about 15 cm⁻¹ of those. Their longitudinal and oblique waves scatter at other frequencies, up to 367 cm⁻¹, and are left out of the lines, the total and the shares."]}, "run_times": {"this_property": ["r²SCAN+rVV10 finite-difference Γ-point phonons with their ground state (8 atoms, 5×5×5 k-mesh): 3.0 min on 16 vCPUs (AMD EPYC).", "r²SCAN DFPT permittivity and Born charges with their ground state (8 atoms, 5×5×5 k-mesh, further k-points of its own for the field's response): 62 s on 16 vCPUs (AMD EPYC).", "r²SCAN DFPT Raman tensors and χ⁽²⁾ with their ground state (8 atoms, 4×4×4 k-mesh, 7×7×7 k-mesh for the density and further k-points of its own for the field's response): 8.1 min on 16 vCPUs (AMD EPYC).", "Together these used 3.2 vCPU-hours."]}}